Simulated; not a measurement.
{"formula": "Y4IrIn", "space_group": "F-43m", "property": "Bader charges", "method": {"name": "r²SCAN, with Bader's analysis of the density", "program": "our DFT code", "known_error": "In our tests on over 100 crystals, our DFT code's and VASP's mean charges of an element differed by 0.01 e in the median, and by about 0.3 e at most, in perchlorates, where our DFT code's match a calculation with all the electrons."}, "notes": ["Sites are numbered by element in the order of the structure's list, and are given only where an element's atoms differ by 0.05 e or more.", "A Bader charge is not an oxidation state: in a salt it's usually smaller, and in an alloy it also counts how the atoms share the space.", "Our own script averages the atoms' charges, and gives any maximum of the density on a bond between two like atoms of a non-metal or metalloid to those atoms.", "Electrons between the atoms, as in an electride, count as an atom's unless the density has a maximum there.", "The values leave out spin–orbit coupling.", "The remaining notes are on the crystal's structure and ground state.", "r²SCAN can give a metal moments that are too large, or that the real one lacks, and can choose the wrong order."], "caution": "The crystal's structure or ground state is in some doubt; see the notes after the results.", "structure": {"cell": {"a": 13.688}, "sites": [["Y", "16e", 0.0987, 0.0987, 0.0987], ["Y", "24f", 0.3093, 0, 0], ["Y", "24g", 0.5581, 0.25, 0.25], ["Ir", "16e", 0.8907, 0.8907, 0.8907], ["In", "16e", 0.333, 0.333, 0.333]], "relaxed_in": "r²SCAN", "starting_structure": "a calculated one from the Materials Project"}, "values": {"mean_charges_e": {"Y": 1.2, "Ir": -3.0, "In": -1.71}, "charges_of_unlike_sites_e": {"Y1": 1.44, "Y2": 0.92, "Y3": 1.32}, "mean_basin_volumes_Å3": {"Y": 20.9, "Ir": 38.2, "In": 37.5}, "electrons_outside_the_atoms_per_formula_unit": 0.09}, "ground_state": {"method": "r²SCAN", "program": "our DFT code", "energy_above_hull_meV_per_atom": 7, "magnetic_order": "ferromagnetic", "kind_of_order_is_decided_in_this_method": false}, "notes_on_the_results": {"notes": ["The density has maxima away from the nuclei, whose 0.09 electrons per formula unit belong to no atom.", "The remaining notes are on the crystal's structure and ground state.", "The moments vanish in a run with spin–orbit coupling, so the magnetic order that is given may exist only without it."]}, "run_times": {"this_property": ["Our DFT code, r²SCAN single point with Bader charges (24 atoms, 5×5×5 k-mesh, spin-polarised): 62 s on 16 vCPUs (AMD EPYC)."]}}